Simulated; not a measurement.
{"series": "Al in place of the oxide's cation, in a stack of monoclinic HfO₂(010) between TiN(001) electrodes, by its depth", "what_changes": "its depth", "about": "These values are gathered from the members' own records, and the series may have further members that aren't given here. A pair of members is compared in the methods that have both. The methods disagree on it if two put it in opposite orders, each by more than any stated margin, and it's otherwise too close to tell if one is within that margin. Signs are counted likewise. A percentage is null where the mean size is within the margin. Agreement between methods doesn't show that they're right.", "quantities": [{"quantity": "the formation energy at the electrode's Fermi level, with atoms from their elements, in eV", "methods_and_checks": ["Plane-wave PAW DFT, with waves that fade out about a cutoff of 510 eV and end at 561, a shifted 2×2×1 k-mesh and 0.2 eV of Gaussian smearing, extrapolated to none. The meta-GGA r²SCAN relaxed all the atoms, and so did the screened hybrid HSE06 for a defect that was put over 3.5 Å into the oxide. The other values, with the meta-GGA LAK's and the GGA PBEsol's, are single points on r²SCAN's structures. Each functional's last run had a search for lower electronic states, and a free spin unless a note says otherwise. A hybrid gives the oxide the widest gap of these, and is the least suited to the metal. Against 10 measured barriers for electrons, in stacks with stoichiometric interfaces, HSE06 was 1.34 eV off on average (42% of their size), mostly too low. That failed our check, as it did no better between like cases than predicting no change. Against 8 measured barriers for electrons, in stacks with oxidised interfaces, HSE06 was 0.80 eV off on average (25% of their size), mostly too low. That failed our check, as it did no better between like cases than predicting no change. A defect's shift of the barrier had the measured sign in 9 of 9 cases in HSE06, as a median over sites, though 7 of those medians were under 0.1 eV. No formation energy or size of a shift was checked. The cell is neutral, so any charge on the defect comes from the electrodes, whose Fermi level sets it. Every value is for this cell's 9.4 × 10¹³ defects per cm², with no correction to a lone defect. Inside the oxide that density favours smaller charges, lowers a positive defect's levels and raises a negative one's. No value has vibrations or temperature. The electrode has drawn O outwards, so that the oxide's outer layers are rebuilt and have O vacancies of their own. "], "members": [{"member": "3.3 Å from the electrode's outer plane at interface 1, in the monoclinic HfO₂, where Hf136 had seven O", "note": "The clean oxide has filled states of its own in its gap, 0.6 eV under the Fermi level in r²SCAN.", "HSE06": 1.24, "LAK": 1.12, "r²SCAN": 1.29, "PBEsol": 1.44}, {"member": "5.7 Å from the electrode's outer plane at interface 1, in the monoclinic HfO₂, where Hf155 had six O", "note": "Its charge state is −1 in HSE06, LAK and r²SCAN. In r²SCAN O145 has left its site, 4.4 Å from the electrode's outer plane at interface 1, in the monoclinic HfO₂, for a place 1.8 Å away and 4.2 Å from the electrode's outer plane at interface 1, in the monoclinic HfO₂. So the values are of the defect together with that rearrangement. In HSE06 and r²SCAN the bonding also changed over 5 Å from the defect (Hf131–O149 and Hf153–O174), which is particular to this model, and the bands' shifts include that dipole. Atoms there moved by up to 1.4 Å, so in another cell the energy could differ by half an eV or more. The clean oxide has filled states of its own in its gap, 0.6 eV under the Fermi level in r²SCAN.", "HSE06": 0.14, "LAK": 0.12, "r²SCAN": 0.21}, {"member": "8.5 Å from the electrode's outer plane at interface 1, in the monoclinic HfO₂, where Hf184 had seven O", "note": "Its charge state is −1 in HSE06, LAK and r²SCAN. The clean oxide has filled states of its own in its gap, 0.6 eV under the Fermi level in r²SCAN.", "HSE06": 1.51, "LAK": 1.44, "r²SCAN": 1.56}, {"member": "10.7 Å from the electrode's outer plane at interface 1, in the monoclinic HfO₂, where Hf204 had seven O", "note": "Its charge state is −1 in HSE06, LAK and r²SCAN. The clean oxide has filled states of its own in its gap, 0.6 eV under the Fermi level in r²SCAN.", "HSE06": 1.62, "LAK": 1.55, "r²SCAN": 1.64}], "agreement": {"margin": 0.05, "all methods": {"on_each_member's_sign": {"agree": 4, "disagree": 0}, "on_each_pair's_order": {"agree": 6, "disagree": 0}}, "LAK against HSE06": {"on_each_member's_sign": {"agree": 4, "disagree": 0}, "on_each_pair's_order": {"agree": 6, "disagree": 0}, "mean_difference": -0.07, "mean_absolute_difference_as_percent_of_the_mean_size": 6.2, "mean_absolute_difference_in_changes_between_members_as_percent_of_their_mean_size": 6.4}, "r²SCAN against HSE06": {"on_each_member's_sign": {"agree": 4, "disagree": 0}, "on_each_pair's_order": {"agree": 6, "disagree": 0}, "mean_difference": 0.0475, "mean_absolute_difference_as_percent_of_the_mean_size": 4.2, "mean_absolute_difference_in_changes_between_members_as_percent_of_their_mean_size": 3.2}}}]}